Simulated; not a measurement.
{"formula": "TlV(SO4)2", "space_group": "P-3", "property": "refractive index and optical absorption", "method": {"name": "r²SCAN+U by independent particles, moved to HSE06's gap, without excitons, local fields, phonons or spin–orbit coupling", "program": "dft", "known_error": "We have no test on magnets, and in our tests on 54 other crystals with direct gaps over 1.2 eV, it missed the refractive index measured below the gap by 3% on average."}, "notes": ["In a magnet one shift for all transitions is crude, and those within an ion's own shell, which colour many such crystals, are missing. If p, d or f levels of Tl form a band edge, spin–orbit coupling mixes them, which can brighten a weak or forbidden transition, though not one that parity forbids, and can shrink the spread between polarisations.", "The onsets share the error of HSE06's gap. In our tests on seven magnetic oxides of Ti or V, HSE06's gap was 0.9 to 2.2 eV wider than the measured one.", "The remaining notes are on the crystal's structure and ground state.", "In our tests on oxides, the gap in r²SCAN with a U missed measured ones by 0.5 eV on average, and was about as often too wide as too narrow.", "r²SCAN+U can choose the wrong magnetic order, or give one to a crystal that really has none."], "caution": "Some of these results are doubtful; see the notes after them.", "values": {"refractive_index_at_long_wavelengths": 1.74, "electronic_permittivity": 3.03, "refractive_index_at_589_nm": 1.77, "birefringence_at_long_wavelengths": 0.001, "birefringence_at_589_nm": 0.001, "abbe_number": 38, "onset_of_direct_absorption_at_1_per_μm_eV": 3.47, "onset_above_band_gap_eV": 0.19, "onset_of_direct_absorption_at_10_per_μm_eV": 5.06, "direct_absorption_at_589_nm_per_μm": 0, "efficiency_of_an_ideal_solar_cell_0.5_μm_thick_by_direct_absorption_percent": 0.9}, "structure": {"cell": {"a": 4.844, "c": 8.366}, "sites": [["Tl", "1a", 0, 0, 0], ["V", "1b", 0, 0, 0.5], ["S", "2d", "1/3", "2/3", 0.2975], ["O", "2d", "1/3", "2/3", 0.1236], ["O", "6g", 0.065, 0.3607, 0.3576]], "relaxed_in": "r²SCAN+U (U = 1 eV on V)", "starting_structure": "a calculated one from the Alexandria database"}, "ground_state": {"method": "r²SCAN+U", "program": "dft", "energy_above_hull_meV_per_atom": 0, "magnetic_order": "ferromagnetic", "kind_of_order_is_decided_in_this_method": false}, "notes_on_the_results": {"notes": ["Every transition is moved up by 1.67 eV, which makes the least direct gap 3.44 eV, as in HSE06. The band gap in HSE06 is 3.28 eV, and without phonons nothing is absorbed between the two.", "The transition across r²SCAN+U's least direct gap, at L, is forbidden or nearly so: its Kane energy 2|p|²/m is under 0.01 eV. No transition at that point up to 3.0 eV higher has a mean Kane energy of 1 eV.", "Some polarisation reaches 1 per μm at 3.46 eV, but from 3.81 to 4.68 eV none does, and only at 4.80 eV do they all. By axis, it is first reached at 3.46 eV across c and 4.69 eV along c. In between, the strongest absorption falls back to 0.00 per μm, at 4.00 eV.", "Up to 10 eV, the mean ε₂, smoothed by 0.1 eV, has peaks of 1.2 at 5.2 eV, 1.7 at 7.6 eV, 3.1 at 8.4 eV and 3.9 at 9.8 eV.", "A weaker band lies below the main absorption, and the onset at 1 per μm may be either's.", "The remaining notes are on the crystal's structure and ground state.", "The magnetic order is undecided, since the lowest states are too close to rank with confidence."]}, "run_times": {"this_property": ["HSE06 single point with band energies (12 atoms, 48 k-points, bands at 3 k-points, spin-polarised): 32 s on 16 vCPUs (Intel Xeon).", "r²SCAN+U single point with independent-particle optics (12 atoms, 288 k-points, 86 bands, k·p interpolation between the k-points, spin-polarised): 34 s on 16 vCPUs (Intel Xeon).", "r²SCAN+U single point with independent-particle optics (12 atoms, 288 k-points, 1 k-point for the optics, 23 empty bands, spin-polarised): 23 s on 16 vCPUs (Intel Xeon).", "Together these used 24 vCPU-minutes."]}}